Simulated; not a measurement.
{"material": "amorphous Si₇₉Y₂₁ oxide", "family": "silicate glasses and oxynitrides", "design": {"base": "Si", "second": "Y", "second_percent": 21, "third": null, "third_percent": 0, "fourth": null, "fourth_percent": 0, "nitrogen": 0}, "nominal_atomic_percent": {"O": 65.46, "Si": 27.29, "Y": 7.25}, "method": "One cell of this glass, which learned potentials quenched from the melt and DFT then relaxed. One cell's values scatter about the glass's. Springs kept the hot anions from pairing. So fast a quench leaves more disorder than a real glass has, and the composition may really crystallise or unmix. VASP then calculated the cells in r²SCAN+rVV10 at one k-point, without spin. A cell counts as relaxed if no force is over 0.15 eV/Å. A learned potential proposes how the ions follow a strain or a field, and directions in which it slides are pinned. That can leave one cell's modulus a fifth too high. The moduli are Voigt's averages, an upper bound. Neighbours are counted within 1.32 times the cation's usual distance to its three nearest anions, and their means are over the cations. The mean bond length averages each kind of bond's median. The formation energy is from the elements' crystals and molecules, whose runs had their own cutoff and k-meshes, with no correction. The electrons' responses are plain r²SCAN's. The spectrum is of independent electrons on a finer mesh, with the empty bands raised by HSE06's shift. Tauc's line is fitted where α is 30,000 to 200,000 per cm, and no gap is given where it ends well below the cells' lowest transitions. The index is at 633 nm, from ε∞ in a finite field, with that spectrum's dispersion.", "check_against_measurements": {"summary": "Against measurements on dense films and bulk glasses of oxides and oxynitrides, this method's mean error, and its root-mean-square error in a change, were: density 1% low and 5% (45 cases); Young's modulus 18% low and 21% (29 cases); index 1% high and 3% (34 cases); dielectric constant κ 3% low and 37% (76 cases); Tauc gap 13% low and 23% (31 cases, and 1 with no value). Over amorphous materials of all sorts, they were 1% high and 2% for 50 bond lengths, and 1% high and 13% for 53 coordination numbers. No formation energy or thermal conductivity was compared.", "properties": {"density": {"bar": "met", "least_change_taken_as_resolved": "12%"}, "Young's modulus": {"bar": "missed, with an error in a change of 21% (23% among films), against a bar of 11% and 64% for predicting no change", "least_change_taken_as_resolved": "26%"}, "refractive index": {"bar": "missed, with an error in a change of 4.1% among films, against a bar of 3.5% and 19% for predicting no change", "least_change_taken_as_resolved": "7%"}, "dielectric constant κ": {"bar": "missed, with an error in a change of 37% (45% among films), against a bar of 15% and 90% for predicting no change", "least_change_taken_as_resolved": "57%"}, "Tauc gap": {"bar": "missed, with an error in a change of 23%, against a bar of 9% and 39% for predicting no change", "least_change_taken_as_resolved": "26%"}, "mean bond length": {"bar": "missed, with an error in a change of 2.7% among films, against a bar of 2% and 22% for predicting no change", "least_change_taken_as_resolved": "4%"}, "mean coordination number": {"bar": "missed, with an error in a change of 13% (15% among films), against a bar of 10% and 69% for predicting no change", "least_change_taken_as_resolved": "17%"}}}, "atoms_in_the_cell": {"O": 68, "Si": 28, "Y": 8}, "density_g_per_cm3": 3.003, "youngs_modulus_gpa": 70.695, "mean_coordination": 4.5, "mean_bond_length_angstrom": 1.834, "formation_energy_ev_per_atom": -3.149, "bulk_modulus_gpa": 40.786, "shear_modulus_gpa": 29.186, "failures": [], "structure_from_the_learned_potential": {"cubic_cell_side_angstrom": 11.303, "positions_angstrom": {"O": [[0.338, 3.667, 0.696], [0.523, 7.561, 2.257], [7.047, 11.238, 8.148], [10.614, 6.099, 10.904], [9.313, 4.066, 10.039], [0.638, 9.174, 5.113], [7.219, 10.462, 5.524], [8.384, 1.96, 7.287], [1.563, 10.469, 7.291], [3.784, 10.741, 2.359], [6.371, 9.555, 3.103], [7.878, 6.277, 10.909], [3.755, 3.507, 8.972], [10.997, 1.616, 5.985], [9.929, 4.094, 7.551], [6.103, 3.726, 0.144], [11.059, 4.198, 4.597], [3.288, 0.924, 8.298], [2.755, 5.763, 8.22], [1.766, 5.824, 0.236], [3.856, 4.526, 1.343], [3.49, 8.912, 4.029], [10.61, 1.916, 8.619], [3.091, 9.582, 0.217], [6.46, 1.361, 1.086], [0.521, 4.243, 9.494], [9.153, 5.83, 5.938], [9.082, 7.174, 1.945], [5.628, 9.325, 7.27], [1.58, 7.988, 9.467], [1.681, 4.807, 2.717], [5.693, 2.105, 7.875], [6.262, 5.497, 2.234], [2.176, 0.05, 4.433], [2.071, 5.558, 5.113], [0.702, 10.469, 10.343], [7.03, 0.764, 3.555], [9.056, 6.257, 8.633], [9.271, 11.13, 2.396], [1.219, 10.133, 1.931], [10.123, 9.349, 0.36], [7.227, 4.799, 7.325], [10.066, 0.767, 0.088], [8.704, 2.293, 1.932], [11.189, 1.423, 2.482], [2.431, 0.958, 0.7], [6.282, 5.213, 4.868], [4.566, 4.456, 6.711], [4.864, 1.592, 10.332], [3.198, 6.976, 2.189], [6.508, 8.423, 0.557], [6.267, 7.658, 9.302], [10.829, 8.784, 7.578], [1.956, 2.817, 4.241], [7.376, 1.941, 9.855], [8.593, 4.829, 3.64], [9.886, 9.002, 3.445], [9.749, 11.077, 7.006], [9.511, 10.34, 9.418], [4.831, 11.109, 4.695], [10.651, 6.593, 4.13], [5.57, 6.791, 6.89], [3.827, 8.167, 8.496], [8.227, 9.03, 7.492], [1.829, 7.814, 6.839], [5.274, 6.243, 11.289], [6.565, 3.194, 3.14], [2.124, 3.42, 6.938]], "Si": [[10.436, 10.635, 10.71], [4.349, 2.012, 8.833], [6.35, 10.763, 4.197], [1.399, 4.324, 4.378], [8.802, 5.248, 7.378], [9.944, 1.384, 7.169], [9.824, 1.142, 1.662], [6.535, 7.187, 10.819], [2.419, 7.313, 8.288], [7.16, 1.538, 8.273], [5.36, 7.922, 7.998], [7.043, 10.052, 7.063], [2.621, 5.587, 1.637], [9.848, 5.272, 4.588], [0.851, 9.144, 6.7], [0.48, 4.887, 11.012], [2.535, 10.777, 1.237], [10.463, 3.504, 8.968], [3.478, 10.533, 4.001], [3.221, 4.312, 7.645], [9.605, 9.76, 7.924], [10.311, 7.555, 2.868], [6.977, 4.718, 3.498], [5.919, 5.268, 6.448], [9.184, 5.705, 10.167], [6.229, 2.16, 10.998], [5.403, 4.933, 0.948], [7.212, 1.891, 2.442]], "Y": [[1.841, 1.45, 6.208], [0.838, 8.358, 0.249], [11.196, 10.726, 3.653], [2.55, 10.343, 9.262], [4.662, 8.64, 1.905], [1.813, 7.462, 4.2], [1.623, 2.522, 1.96], [8.33, 9.207, 1.809]]}}, "structure_relaxed_by_dft": {"cubic_cell_side_angstrom": 11.265, "positions_angstrom": {"O": [[0.349, 3.648, 0.716], [0.524, 7.535, 2.255], [7.028, 11.194, 8.141], [10.573, 6.068, 10.883], [9.282, 4.03, 10.006], [0.647, 9.143, 5.088], [7.214, 10.437, 5.514], [8.356, 1.941, 7.225], [1.547, 10.434, 7.278], [3.79, 10.72, 2.352], [6.359, 9.544, 3.095], [7.835, 6.236, 10.888], [3.734, 3.488, 8.956], [10.955, 1.567, 5.91], [9.888, 4.081, 7.52], [6.076, 3.707, 0.138], [11.01, 4.177, 4.605], [3.282, 0.917, 8.243], [2.728, 5.734, 8.221], [1.761, 5.809, 0.236], [3.831, 4.497, 1.343], [3.494, 8.889, 4.024], [10.583, 1.894, 8.554], [3.102, 9.55, 0.21], [6.46, 1.334, 1.074], [0.528, 4.214, 9.467], [9.103, 5.829, 5.922], [9.039, 7.153, 1.954], [5.587, 9.306, 7.238], [1.553, 7.957, 9.447], [1.667, 4.816, 2.738], [5.675, 2.1, 7.827], [6.222, 5.507, 2.217], [2.17, 0.058, 4.41], [2.065, 5.539, 5.138], [0.718, 10.443, 10.311], [7.029, 0.794, 3.566], [9.021, 6.238, 8.619], [9.231, 11.119, 2.364], [1.231, 10.108, 1.926], [10.104, 9.326, 0.372], [7.182, 4.777, 7.31], [10.036, 0.784, 0.06], [8.687, 2.323, 1.906], [11.17, 1.428, 2.462], [2.442, 0.968, 0.683], [6.237, 5.197, 4.847], [4.521, 4.43, 6.688], [4.863, 1.555, 10.284], [3.195, 6.959, 2.179], [6.489, 8.406, 0.546], [6.264, 7.64, 9.257], [10.79, 8.719, 7.541], [1.961, 2.808, 4.244], [7.369, 1.95, 9.808], [8.553, 4.819, 3.626], [9.856, 8.991, 3.436], [9.713, 11.012, 6.975], [9.483, 10.286, 9.386], [4.823, 11.1, 4.694], [10.622, 6.575, 4.131], [5.526, 6.769, 6.858], [3.811, 8.136, 8.5], [8.183, 8.973, 7.471], [1.845, 7.789, 6.819], [5.233, 6.225, 11.232], [6.524, 3.198, 3.094], [2.07, 3.401, 6.941]], "Si": [[10.413, 10.603, 10.67], [4.34, 2.0, 8.795], [6.343, 10.75, 4.192], [1.389, 4.309, 4.397], [8.757, 5.238, 7.359], [9.909, 1.358, 7.108], [9.802, 1.166, 1.635], [6.507, 7.163, 10.776], [2.404, 7.283, 8.278], [7.143, 1.535, 8.231], [5.334, 7.901, 7.968], [7.013, 10.016, 7.046], [2.606, 5.57, 1.64], [9.805, 5.258, 4.579], [0.851, 9.103, 6.674], [0.478, 4.863, 10.986], [2.545, 10.749, 1.226], [10.435, 3.478, 8.928], [3.48, 10.508, 3.991], [3.182, 4.291, 7.632], [9.568, 9.696, 7.894], [10.277, 7.536, 2.87], [6.939, 4.715, 3.476], [5.875, 5.242, 6.428], [9.145, 5.671, 10.15], [6.221, 2.143, 10.954], [5.372, 4.916, 0.934], [7.202, 1.896, 2.426]], "Y": [[1.843, 1.427, 6.198], [0.853, 8.33, 0.261], [11.161, 10.721, 3.656], [2.565, 10.316, 9.236], [4.662, 8.607, 1.9], [1.826, 7.43, 4.187], [1.655, 2.516, 1.969], [8.304, 9.188, 1.798]]}}, "run_times": ["melt and quench on the learned potential PET-MAD-S 1.6 (with VASP's single points, to correct its pressure), 6 runs (96 to 104 atoms): 4,162 to 8,891 s each on 4 vCPUs (AMD EPYC, Intel Xeon).", "r²SCAN+rVV10 relaxation in VASP, 6 runs (96 to 104 atoms): 223 to 886 s each on 16 vCPUs (AMD EPYC, Intel Xeon).", "r²SCAN response to a field in VASP, 4 runs (96 to 101 atoms): 1,343 to 1,960 s each on 16 vCPUs (AMD EPYC, Intel Xeon).", "r²SCAN+rVV10 force constants in VASP, 4 runs (96 to 101 atoms): 424 to 695 s each on 16 vCPUs (AMD EPYC, Intel Xeon).", "r²SCAN+rVV10 elastic constants in VASP, 6 runs (96 to 104 atoms): 780 to 1,371 s each on 16 vCPUs (AMD EPYC).", "HSE06 levels in VASP, 4 runs (96 to 101 atoms): 181 to 249 s each on 16 vCPUs (AMD EPYC).", "r²SCAN optical spectrum in VASP, 4 runs (96 to 101 atoms): 385 to 689 s each on 16 vCPUs (AMD EPYC, Intel Xeon).", "r²SCAN response to a field in VASP (again, by damped steps, as the Born charges had missed their sum rule) (96 atoms): 3,001 s on 16 vCPUs (AMD EPYC)."]}